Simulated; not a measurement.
{"formula": "C4H8N3O3P", "space_group": "P2_1", "property": "orbital make-up of the electronic states", "method": {"name": "r²SCAN+rVV10, with Löwdin's projections of the states", "program": "our DFT code", "known_error": "In our tests on 61 crystals, our DFT code and VASP agreed within 0.05 eV on a centre and 1 point on a share nine times in ten, but another choice of orbitals often changes a share by 10 to 60% of itself, and typically moves a centre by 0.1 eV, or by 0.3 for an early metal's d and 0.7 for a metal's p."}, "notes": ["Our DFT code projects the states on free atoms' orbitals, made orthogonal by Löwdin's method, and our own script averages over energy, so counts and shares are approximate.", "A shell's centre is the mean energy of the middle 80% of its filled states, over all its element's atoms, and its marks are the means around their 10% and 90% points. Its count includes its share of the bonds, so a formally empty shell has one too.", "What a shell has below the lowest energy that is counted, as in the 2s bands of N, O and F, is left out, so its count can be short.", "Energies are from the valence-band top, and states are counted down to −12 eV. A shell may have gaps between its marks, so its centre is a mean and needn't be a level. Weight in a distant band can pull a mark far out, and the centre too.", "The shares of the highest filled and the lowest empty state are means over any states that are degenerate with them. Those within 0.3 eV can differ, since a flatter band nearby can outweigh that state.", "The rest of the states lies in shells that aren't named, such as most elements' outer s, or in no orbital, as between the atoms.", "The remaining notes are on the crystal's structure and ground state.", "In a crystal of molecules, the gap in r²SCAN+rVV10 was typically 35 to 45% narrower than by G₀W₀ in our tests."], "values": {"filled_shells": {"C 2p": {"electrons_per_atom": 2.5, "centre_eV": -5.43, "lower_mark_eV": -9.4, "upper_mark_eV": -1.7}, "H 1s": {"electrons_per_atom": 0.6, "centre_eV": -6.38, "lower_mark_eV": -9.7, "upper_mark_eV": -2.2}, "P 3p": {"electrons_per_atom": 1.5, "centre_eV": -5.57, "lower_mark_eV": -8.1, "upper_mark_eV": -3.1}, "O 2p": {"electrons_per_atom": 5.0, "centre_eV": -2.96, "lower_mark_eV": -7.3, "upper_mark_eV": -1.1}, "N 2p": {"electrons_per_atom": 3.7, "centre_eV": -4.96, "lower_mark_eV": -10.0, "upper_mark_eV": -0.6}}, "shares_within_0.3_eV_of_the_valence_band_top_percent": {"N 2p": 64, "C 2p": 31, "O 2p": 3, "the rest": 1}, "shares_within_0.3_eV_of_the_conduction_band_bottom_percent": {"C 2p": 64, "N 2p": 32, "the rest": 4}, "shares_of_the_highest_filled_state_percent": {"N 2p": 64, "C 2p": 33, "O 2p": 1, "the rest": 1}, "shares_of_the_lowest_empty_state_percent": {"C 2p": 64, "N 2p": 32, "the rest": 4}}, "structure": {"cell": {"a": 4.38, "b": 16.748, "c": 4.761, "beta": 94.09}, "sites": [["C", "2a", 0.0502, 0, 0.4023], ["C", "2a", 0.0267, 0.1381, 0.7048], ["C", "2a", 0.1668, 0.622, 0.5348], ["C", "2a", 0.2333, 0.0796, 0.7868], ["H", "2a", 0.0122, 0.1931, 0.821], ["H", "2a", 0.0822, 0.4248, 0.9134], ["H", "2a", 0.0336, 0.297, 0.35], ["H", "2a", 0.23, 0.8903, 0.3123], ["H", "2a", 0.3342, 0.6662, 0.6104], ["H", "2a", 0.4035, 0.967, 0.7004], ["H", "2a", 0.3985, 0.0834, 0.9673], ["H", "2a", 0.538, 0.7773, 0.1038], ["P", "2a", 0.3394, 0.3182, 0.3189], ["O", "2a", 0.3474, 0.4024, 0.2044], ["O", "2a", 0.4766, 0.8037, 0.4057], ["O", "2a", 0.5534, 0.7565, 0.9055], ["N", "2a", 0.075, 0.9341, 0.254], ["N", "2a", 0.16, 0.5552, 0.683], ["N", "2a", 0.2423, 0.0119, 0.6367]], "relaxed_in": "r²SCAN+rVV10", "starting_structure": "a measured one from the Crystallography Open Database"}, "ground_state": {"method": "r²SCAN+rVV10", "program": "our DFT code", "energy_above_hull_meV_per_atom": 176, "magnetic_order": "none"}, "notes_on_the_results": {"notes": ["The remaining notes are on the crystal's structure and ground state.", "Its volume ends 7% smaller than in the measured structure from which it began. The calculation leaves out thermal and zero-point expansion."]}, "run_times": {"this_property": ["Our DFT code, r²SCAN+rVV10 single point with density of states (38 atoms, 108 k-points, 624-point k-mesh for the density of states): 2.6 min on 16 vCPUs (Intel Xeon)."]}}